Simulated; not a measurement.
{"series": "As on the Ga site of GaAs in a stack of Al₀.₂₅Ga₀.₇₅As on GaAs(001), by its depth at interface 1, the (001) interface of GaAs under Al₀.₂₅Ga₀.₇₅As", "what_changes": "its depth, and with it the local bonds and strain, and the potential of any built-in field, which in a glass is an accident of this small cell", "about": "These values are gathered from the members' own records, and the series may have further members that aren't given here. A pair of members is compared in the methods that have both. The methods disagree on it if two put it in opposite orders, each by more than any stated margin, and it's otherwise too close to tell if one is within that margin. Signs are counted likewise. A percentage is null where the mean size is within the margin. Agreement between methods doesn't show that they're right.", "quantities": [{"quantity": "the level +2/+1, in eV over the valence edge of GaAs", "methods_and_checks": ["Plane-wave PAW DFT, with waves that fade out about a cutoff of 510 eV and end at 561, the one k-point (¼, ¼, ¼) and 0.01 eV of Gaussian smearing. The meta-GGA r²SCAN and the screened hybrid HSE06 each relaxed all the atoms, at a fixed lattice. Each cell is a periodic stack of 200 to 350 atoms or so, and a charge's images are corrected for in a model of layered dielectrics. Each charge has the lowest form that a search found near that site with the charge kept at the defect. Where a level lies outside the stack's gap, one of its charges is only metastable, and may lie several eV over a form that gives its carrier to the bands. A layer's band edges are calculated apart, in the same functional on a k-mesh, and lined up by the potential at its inner atoms. They are the bulk material's, and lack a thin layer's confinement, though a monolayer's are those of the lone sheet. A crystal's have r²SCAN's shift from spin–orbit coupling, which nothing else has, and a glass's lie in the tails of its bands. Against 10 measured levels of dangling bonds at Si and SiC under SiO₂, HSE06 was 0.58 eV off on average (28% of the gap). That failed our check, as it did no better between like cases than predicting no change. On Si its +1/0 levels were on average 0.31 eV too low (28%), and its 0/−1 levels 0.13 eV too high (12%). On SiC those of a C adatom over a second-layer C, which may not be the measured centre, were 2.01 eV too high (62%). Against 46 measured levels of main-group defects in bulk crystals, placed in the middle of such stacks' channels, HSE06 gave a value for 43, and was 0.13 eV off on average (7% of the gap). That missed our marks, but beat predicting no change between like cases. Against 24 measured levels of transition metals placed likewise, HSE06 was 0.18 eV off on average (13% of the gap). That passed our check. Against 7 measured valence offsets of heterojunctions, HSE06 was 0.12 eV off on average (23% of their size). That missed our marks, but beat predicting no change between like cases. HSE06's isotropic hyperfine couplings were a median of 22% from 9 measured ones. That missed our marks, but beat predicting no change between like cases."], "members": [{"member": "7.8 Å into the GaAs from interface 1, the (001) interface of GaAs under Al₀.₂₅Ga₀.₇₅As (at Ga61, which was bonded to four As)", "HSE06": 0.36, "HISS": 0.53, "TASK": 0.28, "r²SCAN": 0.09}, {"member": "5.0 Å into the GaAs from interface 1, the (001) interface of GaAs under Al₀.₂₅Ga₀.₇₅As (at Ga77, which was bonded to four As)", "HSE06": 0.36, "HISS": 0.53, "TASK": 0.28, "r²SCAN": 0.09}, {"member": "2.2 Å into the GaAs from interface 1, the (001) interface of GaAs under Al₀.₂₅Ga₀.₇₅As (at Ga93, which was bonded to four As)", "HSE06": 0.35, "HISS": 0.53, "TASK": 0.28, "r²SCAN": 0.09}], "agreement": {"margin": 0.05, "HISS against HSE06": {"on_each_member's_sign": {"agree": 3, "disagree": 0}, "on_each_pair's_order": {"agree": 0, "disagree": 0, "too_close_to_tell": 3}, "mean_difference": 0.173, "mean_absolute_difference_as_percent_of_the_mean_size": 48.6, "mean_absolute_difference_in_changes_between_members_as_percent_of_their_mean_size": null}, "TASK against HSE06": {"on_each_member's_sign": {"agree": 3, "disagree": 0}, "on_each_pair's_order": {"agree": 0, "disagree": 0, "too_close_to_tell": 3}, "mean_difference": -0.0767, "mean_absolute_difference_as_percent_of_the_mean_size": 21.5, "mean_absolute_difference_in_changes_between_members_as_percent_of_their_mean_size": null}, "r²SCAN against HSE06": {"on_each_member's_sign": {"agree": 3, "disagree": 0}, "on_each_pair's_order": {"agree": 0, "disagree": 0, "too_close_to_tell": 3}, "mean_difference": -0.267, "mean_absolute_difference_as_percent_of_the_mean_size": 74.8, "mean_absolute_difference_in_changes_between_members_as_percent_of_their_mean_size": null}}}, {"quantity": "the level +1/0, in eV over the valence edge of GaAs", "methods_and_checks": ["Plane-wave PAW DFT, with waves that fade out about a cutoff of 510 eV and end at 561, the one k-point (¼, ¼, ¼) and 0.01 eV of Gaussian smearing. The meta-GGA r²SCAN and the screened hybrid HSE06 each relaxed all the atoms, at a fixed lattice. Each cell is a periodic stack of 200 to 350 atoms or so, and a charge's images are corrected for in a model of layered dielectrics. Each charge has the lowest form that a search found near that site with the charge kept at the defect. Where a level lies outside the stack's gap, one of its charges is only metastable, and may lie several eV over a form that gives its carrier to the bands. A layer's band edges are calculated apart, in the same functional on a k-mesh, and lined up by the potential at its inner atoms. They are the bulk material's, and lack a thin layer's confinement, though a monolayer's are those of the lone sheet. A crystal's have r²SCAN's shift from spin–orbit coupling, which nothing else has, and a glass's lie in the tails of its bands. Against 10 measured levels of dangling bonds at Si and SiC under SiO₂, HSE06 was 0.58 eV off on average (28% of the gap). That failed our check, as it did no better between like cases than predicting no change. On Si its +1/0 levels were on average 0.31 eV too low (28%), and its 0/−1 levels 0.13 eV too high (12%). On SiC those of a C adatom over a second-layer C, which may not be the measured centre, were 2.01 eV too high (62%). Against 46 measured levels of main-group defects in bulk crystals, placed in the middle of such stacks' channels, HSE06 gave a value for 43, and was 0.13 eV off on average (7% of the gap). That missed our marks, but beat predicting no change between like cases. Against 24 measured levels of transition metals placed likewise, HSE06 was 0.18 eV off on average (13% of the gap). That passed our check. Against 7 measured valence offsets of heterojunctions, HSE06 was 0.12 eV off on average (23% of their size). That missed our marks, but beat predicting no change between like cases. HSE06's isotropic hyperfine couplings were a median of 22% from 9 measured ones. That missed our marks, but beat predicting no change between like cases."], "members": [{"member": "7.8 Å into the GaAs from interface 1, the (001) interface of GaAs under Al₀.₂₅Ga₀.₇₅As (at Ga61, which was bonded to four As)", "HSE06": 0.71, "HISS": 0.92, "TASK": 0.69, "r²SCAN": 0.47}, {"member": "5.0 Å into the GaAs from interface 1, the (001) interface of GaAs under Al₀.₂₅Ga₀.₇₅As (at Ga77, which was bonded to four As)", "HSE06": 0.71, "HISS": 0.92, "TASK": 0.69, "r²SCAN": 0.47}, {"member": "2.2 Å into the GaAs from interface 1, the (001) interface of GaAs under Al₀.₂₅Ga₀.₇₅As (at Ga93, which was bonded to four As)", "HSE06": 0.71, "HISS": 0.92, "TASK": 0.69, "r²SCAN": 0.47}], "agreement": {"margin": 0.05, "HISS against HSE06": {"on_each_member's_sign": {"agree": 3, "disagree": 0}, "on_each_pair's_order": {"agree": 0, "disagree": 0, "too_close_to_tell": 3}, "mean_difference": 0.21, "mean_absolute_difference_as_percent_of_the_mean_size": 29.6, "mean_absolute_difference_in_changes_between_members_as_percent_of_their_mean_size": null}, "TASK against HSE06": {"on_each_member's_sign": {"agree": 3, "disagree": 0}, "on_each_pair's_order": {"agree": 0, "disagree": 0, "too_close_to_tell": 3}, "mean_difference": -0.02, "mean_absolute_difference_as_percent_of_the_mean_size": 2.8, "mean_absolute_difference_in_changes_between_members_as_percent_of_their_mean_size": null}, "r²SCAN against HSE06": {"on_each_member's_sign": {"agree": 3, "disagree": 0}, "on_each_pair's_order": {"agree": 0, "disagree": 0, "too_close_to_tell": 3}, "mean_difference": -0.24, "mean_absolute_difference_as_percent_of_the_mean_size": 33.8, "mean_absolute_difference_in_changes_between_members_as_percent_of_their_mean_size": null}}}, {"quantity": "the level 0/−1, in eV over the valence edge of GaAs", "methods_and_checks": ["Plane-wave PAW DFT, with waves that fade out about a cutoff of 510 eV and end at 561, the one k-point (¼, ¼, ¼) and 0.01 eV of Gaussian smearing. The meta-GGA r²SCAN and the screened hybrid HSE06 each relaxed all the atoms, at a fixed lattice. Each cell is a periodic stack of 200 to 350 atoms or so, and a charge's images are corrected for in a model of layered dielectrics. Each charge has the lowest form that a search found near that site with the charge kept at the defect. Where a level lies outside the stack's gap, one of its charges is only metastable, and may lie several eV over a form that gives its carrier to the bands. A layer's band edges are calculated apart, in the same functional on a k-mesh, and lined up by the potential at its inner atoms. They are the bulk material's, and lack a thin layer's confinement, though a monolayer's are those of the lone sheet. A crystal's have r²SCAN's shift from spin–orbit coupling, which nothing else has, and a glass's lie in the tails of its bands. Against 10 measured levels of dangling bonds at Si and SiC under SiO₂, HSE06 was 0.58 eV off on average (28% of the gap). That failed our check, as it did no better between like cases than predicting no change. On Si its +1/0 levels were on average 0.31 eV too low (28%), and its 0/−1 levels 0.13 eV too high (12%). On SiC those of a C adatom over a second-layer C, which may not be the measured centre, were 2.01 eV too high (62%). Against 46 measured levels of main-group defects in bulk crystals, placed in the middle of such stacks' channels, HSE06 gave a value for 43, and was 0.13 eV off on average (7% of the gap). That missed our marks, but beat predicting no change between like cases. Against 24 measured levels of transition metals placed likewise, HSE06 was 0.18 eV off on average (13% of the gap). That passed our check. Against 7 measured valence offsets of heterojunctions, HSE06 was 0.12 eV off on average (23% of their size). That missed our marks, but beat predicting no change between like cases. HSE06's isotropic hyperfine couplings were a median of 22% from 9 measured ones. That missed our marks, but beat predicting no change between like cases."], "members": [{"member": "7.8 Å into the GaAs from interface 1, the (001) interface of GaAs under Al₀.₂₅Ga₀.₇₅As (at Ga61, which was bonded to four As)", "HSE06": 1.62, "HISS": 1.86, "TASK": 1.6, "r²SCAN": 1.39}, {"member": "5.0 Å into the GaAs from interface 1, the (001) interface of GaAs under Al₀.₂₅Ga₀.₇₅As (at Ga77, which was bonded to four As)", "HSE06": 1.62, "HISS": 1.86, "TASK": 1.6, "r²SCAN": 1.39}, {"member": "2.2 Å into the GaAs from interface 1, the (001) interface of GaAs under Al₀.₂₅Ga₀.₇₅As (at Ga93, which was bonded to four As)", "HSE06": 1.62, "HISS": 1.86, "TASK": 1.59, "r²SCAN": 1.39}], "agreement": {"margin": 0.05, "HISS against HSE06": {"on_each_member's_sign": {"agree": 3, "disagree": 0}, "on_each_pair's_order": {"agree": 0, "disagree": 0, "too_close_to_tell": 3}, "mean_difference": 0.24, "mean_absolute_difference_as_percent_of_the_mean_size": 14.8, "mean_absolute_difference_in_changes_between_members_as_percent_of_their_mean_size": null}, "TASK against HSE06": {"on_each_member's_sign": {"agree": 3, "disagree": 0}, "on_each_pair's_order": {"agree": 0, "disagree": 0, "too_close_to_tell": 3}, "mean_difference": -0.0233, "mean_absolute_difference_as_percent_of_the_mean_size": 1.4, "mean_absolute_difference_in_changes_between_members_as_percent_of_their_mean_size": null}, "r²SCAN against HSE06": {"on_each_member's_sign": {"agree": 3, "disagree": 0}, "on_each_pair's_order": {"agree": 0, "disagree": 0, "too_close_to_tell": 3}, "mean_difference": -0.23, "mean_absolute_difference_as_percent_of_the_mean_size": 14.2, "mean_absolute_difference_in_changes_between_members_as_percent_of_their_mean_size": null}}}, {"quantity": "the formation energy of charge +2, in eV, with atoms exchanged with their elements and the Fermi level at the valence edge of GaAs", "methods_and_checks": ["Plane-wave PAW DFT, with waves that fade out about a cutoff of 510 eV and end at 561, the one k-point (¼, ¼, ¼) and 0.01 eV of Gaussian smearing. The meta-GGA r²SCAN and the screened hybrid HSE06 each relaxed all the atoms, at a fixed lattice. Each cell is a periodic stack of 200 to 350 atoms or so, and a charge's images are corrected for in a model of layered dielectrics. Each charge has the lowest form that a search found near that site with the charge kept at the defect. Where a level lies outside the stack's gap, one of its charges is only metastable, and may lie several eV over a form that gives its carrier to the bands. A layer's band edges are calculated apart, in the same functional on a k-mesh, and lined up by the potential at its inner atoms. They are the bulk material's, and lack a thin layer's confinement, though a monolayer's are those of the lone sheet. A crystal's have r²SCAN's shift from spin–orbit coupling, which nothing else has, and a glass's lie in the tails of its bands. Against 10 measured levels of dangling bonds at Si and SiC under SiO₂, HSE06 was 0.58 eV off on average (28% of the gap). That failed our check, as it did no better between like cases than predicting no change. On Si its +1/0 levels were on average 0.31 eV too low (28%), and its 0/−1 levels 0.13 eV too high (12%). On SiC those of a C adatom over a second-layer C, which may not be the measured centre, were 2.01 eV too high (62%). Against 46 measured levels of main-group defects in bulk crystals, placed in the middle of such stacks' channels, HSE06 gave a value for 43, and was 0.13 eV off on average (7% of the gap). That missed our marks, but beat predicting no change between like cases. Against 24 measured levels of transition metals placed likewise, HSE06 was 0.18 eV off on average (13% of the gap). That passed our check. Against 7 measured valence offsets of heterojunctions, HSE06 was 0.12 eV off on average (23% of their size). That missed our marks, but beat predicting no change between like cases. HSE06's isotropic hyperfine couplings were a median of 22% from 9 measured ones. That missed our marks, but beat predicting no change between like cases."], "members": [{"member": "7.8 Å into the GaAs from interface 1, the (001) interface of GaAs under Al₀.₂₅Ga₀.₇₅As (at Ga61, which was bonded to four As)", "HSE06": 1.48, "HISS": 1.34, "r²SCAN": 1.88}, {"member": "5.0 Å into the GaAs from interface 1, the (001) interface of GaAs under Al₀.₂₅Ga₀.₇₅As (at Ga77, which was bonded to four As)", "HSE06": 1.48, "HISS": 1.34, "r²SCAN": 1.88}, {"member": "2.2 Å into the GaAs from interface 1, the (001) interface of GaAs under Al₀.₂₅Ga₀.₇₅As (at Ga93, which was bonded to four As)", "HSE06": 1.49, "HISS": 1.35, "r²SCAN": 1.89}], "agreement": {"margin": 0.05, "all methods": {"on_each_member's_sign": {"agree": 3, "disagree": 0}, "on_each_pair's_order": {"agree": 0, "disagree": 0, "too_close_to_tell": 3}}, "HISS against HSE06": {"on_each_member's_sign": {"agree": 3, "disagree": 0}, "on_each_pair's_order": {"agree": 0, "disagree": 0, "too_close_to_tell": 3}, "mean_difference": -0.14, "mean_absolute_difference_as_percent_of_the_mean_size": 9.4, "mean_absolute_difference_in_changes_between_members_as_percent_of_their_mean_size": null}, "r²SCAN against HSE06": {"on_each_member's_sign": {"agree": 3, "disagree": 0}, "on_each_pair's_order": {"agree": 0, "disagree": 0, "too_close_to_tell": 3}, "mean_difference": 0.4, "mean_absolute_difference_as_percent_of_the_mean_size": 27.0, "mean_absolute_difference_in_changes_between_members_as_percent_of_their_mean_size": null}}}, {"quantity": "the formation energy of charge +1, in eV, with atoms exchanged with their elements and the Fermi level at the valence edge of GaAs", "methods_and_checks": ["Plane-wave PAW DFT, with waves that fade out about a cutoff of 510 eV and end at 561, the one k-point (¼, ¼, ¼) and 0.01 eV of Gaussian smearing. The meta-GGA r²SCAN and the screened hybrid HSE06 each relaxed all the atoms, at a fixed lattice. Each cell is a periodic stack of 200 to 350 atoms or so, and a charge's images are corrected for in a model of layered dielectrics. Each charge has the lowest form that a search found near that site with the charge kept at the defect. Where a level lies outside the stack's gap, one of its charges is only metastable, and may lie several eV over a form that gives its carrier to the bands. A layer's band edges are calculated apart, in the same functional on a k-mesh, and lined up by the potential at its inner atoms. They are the bulk material's, and lack a thin layer's confinement, though a monolayer's are those of the lone sheet. A crystal's have r²SCAN's shift from spin–orbit coupling, which nothing else has, and a glass's lie in the tails of its bands. Against 10 measured levels of dangling bonds at Si and SiC under SiO₂, HSE06 was 0.58 eV off on average (28% of the gap). That failed our check, as it did no better between like cases than predicting no change. On Si its +1/0 levels were on average 0.31 eV too low (28%), and its 0/−1 levels 0.13 eV too high (12%). On SiC those of a C adatom over a second-layer C, which may not be the measured centre, were 2.01 eV too high (62%). Against 46 measured levels of main-group defects in bulk crystals, placed in the middle of such stacks' channels, HSE06 gave a value for 43, and was 0.13 eV off on average (7% of the gap). That missed our marks, but beat predicting no change between like cases. Against 24 measured levels of transition metals placed likewise, HSE06 was 0.18 eV off on average (13% of the gap). That passed our check. Against 7 measured valence offsets of heterojunctions, HSE06 was 0.12 eV off on average (23% of their size). That missed our marks, but beat predicting no change between like cases. HSE06's isotropic hyperfine couplings were a median of 22% from 9 measured ones. That missed our marks, but beat predicting no change between like cases."], "members": [{"member": "7.8 Å into the GaAs from interface 1, the (001) interface of GaAs under Al₀.₂₅Ga₀.₇₅As (at Ga61, which was bonded to four As)", "HSE06": 1.83, "HISS": 1.87, "r²SCAN": 1.97}, {"member": "5.0 Å into the GaAs from interface 1, the (001) interface of GaAs under Al₀.₂₅Ga₀.₇₅As (at Ga77, which was bonded to four As)", "HSE06": 1.84, "HISS": 1.87, "r²SCAN": 1.97}, {"member": "2.2 Å into the GaAs from interface 1, the (001) interface of GaAs under Al₀.₂₅Ga₀.₇₅As (at Ga93, which was bonded to four As)", "HSE06": 1.84, "HISS": 1.88, "r²SCAN": 1.98}], "agreement": {"margin": 0.05, "all methods": {"on_each_member's_sign": {"agree": 3, "disagree": 0}, "on_each_pair's_order": {"agree": 0, "disagree": 0, "too_close_to_tell": 3}}, "HISS against HSE06": {"on_each_member's_sign": {"agree": 3, "disagree": 0}, "on_each_pair's_order": {"agree": 0, "disagree": 0, "too_close_to_tell": 3}, "mean_difference": 0.0367, "mean_absolute_difference_as_percent_of_the_mean_size": 2.0, "mean_absolute_difference_in_changes_between_members_as_percent_of_their_mean_size": null}, "r²SCAN against HSE06": {"on_each_member's_sign": {"agree": 3, "disagree": 0}, "on_each_pair's_order": {"agree": 0, "disagree": 0, "too_close_to_tell": 3}, "mean_difference": 0.137, "mean_absolute_difference_as_percent_of_the_mean_size": 7.4, "mean_absolute_difference_in_changes_between_members_as_percent_of_their_mean_size": null}}}, {"quantity": "the formation energy of charge 0, in eV, with atoms exchanged with their elements", "methods_and_checks": ["Plane-wave PAW DFT, with waves that fade out about a cutoff of 510 eV and end at 561, the one k-point (¼, ¼, ¼) and 0.01 eV of Gaussian smearing. The meta-GGA r²SCAN and the screened hybrid HSE06 each relaxed all the atoms, at a fixed lattice. Each cell is a periodic stack of 200 to 350 atoms or so, and a charge's images are corrected for in a model of layered dielectrics. Each charge has the lowest form that a search found near that site with the charge kept at the defect. Where a level lies outside the stack's gap, one of its charges is only metastable, and may lie several eV over a form that gives its carrier to the bands. A layer's band edges are calculated apart, in the same functional on a k-mesh, and lined up by the potential at its inner atoms. They are the bulk material's, and lack a thin layer's confinement, though a monolayer's are those of the lone sheet. A crystal's have r²SCAN's shift from spin–orbit coupling, which nothing else has, and a glass's lie in the tails of its bands. Against 10 measured levels of dangling bonds at Si and SiC under SiO₂, HSE06 was 0.58 eV off on average (28% of the gap). That failed our check, as it did no better between like cases than predicting no change. On Si its +1/0 levels were on average 0.31 eV too low (28%), and its 0/−1 levels 0.13 eV too high (12%). On SiC those of a C adatom over a second-layer C, which may not be the measured centre, were 2.01 eV too high (62%). Against 46 measured levels of main-group defects in bulk crystals, placed in the middle of such stacks' channels, HSE06 gave a value for 43, and was 0.13 eV off on average (7% of the gap). That missed our marks, but beat predicting no change between like cases. Against 24 measured levels of transition metals placed likewise, HSE06 was 0.18 eV off on average (13% of the gap). That passed our check. Against 7 measured valence offsets of heterojunctions, HSE06 was 0.12 eV off on average (23% of their size). That missed our marks, but beat predicting no change between like cases. HSE06's isotropic hyperfine couplings were a median of 22% from 9 measured ones. That missed our marks, but beat predicting no change between like cases."], "members": [{"member": "7.8 Å into the GaAs from interface 1, the (001) interface of GaAs under Al₀.₂₅Ga₀.₇₅As (at Ga61, which was bonded to four As)", "HSE06": 2.55, "HISS": 2.79, "r²SCAN": 2.44}, {"member": "5.0 Å into the GaAs from interface 1, the (001) interface of GaAs under Al₀.₂₅Ga₀.₇₅As (at Ga77, which was bonded to four As)", "HSE06": 2.55, "HISS": 2.8, "r²SCAN": 2.45}, {"member": "2.2 Å into the GaAs from interface 1, the (001) interface of GaAs under Al₀.₂₅Ga₀.₇₅As (at Ga93, which was bonded to four As)", "HSE06": 2.55, "HISS": 2.79, "r²SCAN": 2.44}], "agreement": {"margin": 0.05, "all methods": {"on_each_member's_sign": {"agree": 3, "disagree": 0}, "on_each_pair's_order": {"agree": 0, "disagree": 0, "too_close_to_tell": 3}}, "HISS against HSE06": {"on_each_member's_sign": {"agree": 3, "disagree": 0}, "on_each_pair's_order": {"agree": 0, "disagree": 0, "too_close_to_tell": 3}, "mean_difference": 0.243, "mean_absolute_difference_as_percent_of_the_mean_size": 9.5, "mean_absolute_difference_in_changes_between_members_as_percent_of_their_mean_size": null}, "r²SCAN against HSE06": {"on_each_member's_sign": {"agree": 3, "disagree": 0}, "on_each_pair's_order": {"agree": 0, "disagree": 0, "too_close_to_tell": 3}, "mean_difference": -0.107, "mean_absolute_difference_as_percent_of_the_mean_size": 4.2, "mean_absolute_difference_in_changes_between_members_as_percent_of_their_mean_size": null}}}, {"quantity": "the formation energy of charge −1, in eV, with atoms exchanged with their elements and the Fermi level at the valence edge of GaAs", "methods_and_checks": ["Plane-wave PAW DFT, with waves that fade out about a cutoff of 510 eV and end at 561, the one k-point (¼, ¼, ¼) and 0.01 eV of Gaussian smearing. The meta-GGA r²SCAN and the screened hybrid HSE06 each relaxed all the atoms, at a fixed lattice. Each cell is a periodic stack of 200 to 350 atoms or so, and a charge's images are corrected for in a model of layered dielectrics. Each charge has the lowest form that a search found near that site with the charge kept at the defect. Where a level lies outside the stack's gap, one of its charges is only metastable, and may lie several eV over a form that gives its carrier to the bands. A layer's band edges are calculated apart, in the same functional on a k-mesh, and lined up by the potential at its inner atoms. They are the bulk material's, and lack a thin layer's confinement, though a monolayer's are those of the lone sheet. A crystal's have r²SCAN's shift from spin–orbit coupling, which nothing else has, and a glass's lie in the tails of its bands. Against 10 measured levels of dangling bonds at Si and SiC under SiO₂, HSE06 was 0.58 eV off on average (28% of the gap). That failed our check, as it did no better between like cases than predicting no change. On Si its +1/0 levels were on average 0.31 eV too low (28%), and its 0/−1 levels 0.13 eV too high (12%). On SiC those of a C adatom over a second-layer C, which may not be the measured centre, were 2.01 eV too high (62%). Against 46 measured levels of main-group defects in bulk crystals, placed in the middle of such stacks' channels, HSE06 gave a value for 43, and was 0.13 eV off on average (7% of the gap). That missed our marks, but beat predicting no change between like cases. Against 24 measured levels of transition metals placed likewise, HSE06 was 0.18 eV off on average (13% of the gap). That passed our check. Against 7 measured valence offsets of heterojunctions, HSE06 was 0.12 eV off on average (23% of their size). That missed our marks, but beat predicting no change between like cases. HSE06's isotropic hyperfine couplings were a median of 22% from 9 measured ones. That missed our marks, but beat predicting no change between like cases."], "members": [{"member": "7.8 Å into the GaAs from interface 1, the (001) interface of GaAs under Al₀.₂₅Ga₀.₇₅As (at Ga61, which was bonded to four As)", "HSE06": 4.17, "HISS": 4.65, "r²SCAN": 3.84}, {"member": "5.0 Å into the GaAs from interface 1, the (001) interface of GaAs under Al₀.₂₅Ga₀.₇₅As (at Ga77, which was bonded to four As)", "HSE06": 4.17, "HISS": 4.65, "r²SCAN": 3.84}, {"member": "2.2 Å into the GaAs from interface 1, the (001) interface of GaAs under Al₀.₂₅Ga₀.₇₅As (at Ga93, which was bonded to four As)", "HSE06": 4.17, "HISS": 4.65, "r²SCAN": 3.83}], "agreement": {"margin": 0.05, "all methods": {"on_each_member's_sign": {"agree": 3, "disagree": 0}, "on_each_pair's_order": {"agree": 0, "disagree": 0, "too_close_to_tell": 3}}, "HISS against HSE06": {"on_each_member's_sign": {"agree": 3, "disagree": 0}, "on_each_pair's_order": {"agree": 0, "disagree": 0, "too_close_to_tell": 3}, "mean_difference": 0.48, "mean_absolute_difference_as_percent_of_the_mean_size": 11.5, "mean_absolute_difference_in_changes_between_members_as_percent_of_their_mean_size": null}, "r²SCAN against HSE06": {"on_each_member's_sign": {"agree": 3, "disagree": 0}, "on_each_pair's_order": {"agree": 0, "disagree": 0, "too_close_to_tell": 3}, "mean_difference": -0.333, "mean_absolute_difference_as_percent_of_the_mean_size": 8.0, "mean_absolute_difference_in_changes_between_members_as_percent_of_their_mean_size": null}}}]}